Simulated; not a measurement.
{"formula": "CaZrO3", "space_group": "Pnma", "property": "surface energy and band edges", "of": {"face": "(0 0 1)", "termination": "2 O, with O at 0.50 Å beneath it as cut"}, "method": {"name": "r²SCAN on a slab, with HSE06 for the band edges that are marked so", "program": "dft", "known_error": "In our tests on ten faces, ionisation energies were on average 0.4 eV off in HSE06 and 0.8 in r²SCAN, and up to 1.1 and 1.7 too low (MgO), and seven faces' affinities 0.3 and 0.4 eV off on average, and up to 0.9 and 1.2; the surface energy is untested."}, "notes": ["The band edges are the crystal's own, and leave out the face's states in the gap.", "The cut breaks 13.0 Ca–O (2.33 to 2.65 Å) and 8.7 Zr–O (2.10 Å) bonds per nm², for the two new faces together.", "The slab is bare and stoichiometric. A learned potential (PET-OMat) chose its cut and starting positions, from which r²SCAN relaxed it, with its middle held. A reconstruction may have been missed.", "The remaining notes are on the crystal's structure and ground state.", "The gap in r²SCAN is typically 20 to 30% too narrow, by our tests."], "caution": "The crystal's structure or ground state is in some doubt; see the notes after the results.", "structure": {"cell": {"a": 5.77, "b": 8.013, "c": 5.579}, "sites": [["Ca", "4c", 0.0516, 0.25, 0.4861], ["Zr", "4a", 0, 0, 0], ["O", "4c", 0.4583, 0.25, 0.6079], ["O", "8d", 0.2002, 0.5573, 0.6976]], "relaxed_in": "r²SCAN", "starting_structure": "a measured one from the Crystallography Open Database", "slab": {"atoms": 60, "thickness_A": 16.7, "surface_cell": {"a": 5.77, "b": 8.01, "gamma": 90.0}}}, "values": {"surface_energy_J_per_m2": 1.32, "ionisation_energy_eV": 6.34, "electron_affinity_eV": 1.76, "ionisation_energy_hse06_eV": 7.04, "electron_affinity_hse06_eV": 1.4, "gap_at_face_eV": 4.37, "filled_surface_states_above_valence_top_eV": 0.21, "tensile_surface_stress_averaged_over_directions_N_per_m": 2.6, "outer_atoms_move_out_from_slab_middle_A": {"O": -0.28}}, "ground_state": {"method": "r²SCAN", "program": "dft", "energy_above_hull_meV_per_atom": 0, "magnetic_order": "none"}, "notes_on_the_results": {"notes": ["The remaining notes are on the crystal's structure and ground state.", "Learned potentials relaxed some other structures of this formula and put them higher, and DFT didn't calculate them, so one may still be lower."]}, "run_times": {"this_property": ["The learned potential PET-OMat, first guess at the structure, which DFT may not use (20 atoms): 9 s on 4 vCPUs (Intel Xeon).", "The learned potential PET-OMat, screening and relaxations of candidate slabs, 3 runs (at most 128 atoms): from 53 s (1 face) to 5.3 min (13 faces) on 16 vCPUs, summing to 7.2 min.", "r²SCAN relaxation in a fixed cell, 6 runs (cell with vacuum): from 52 s (40 atoms, 6 k-points, 4 steps) to 3.5 min (60 atoms, 6 k-points, 6 steps) on 16 vCPUs, summing to 10 min.", "r²SCAN single point, 8 runs: from 14 s (20 atoms, 48 k-points) to 1.9 min (40 atoms, 12 k-points, cell with vacuum) on 4 vCPUs, summing to 6.5 min.", "r²SCAN single point, 5 runs (cell with vacuum): from 17 s (40 atoms, 16 k-points) to 51 s (60 atoms, 16 k-points) on 16 vCPUs (AMD EPYC), summing to 2.9 min.", "r²SCAN single point with band energies, 3 runs (60 atoms, cell with vacuum): from 2.0 min (16 k-points, bands at 28 k-points) to 2.5 min (12 k-points, bands at 22 k-points) on 16 vCPUs (AMD EPYC), summing to 6.8 min.", "r²SCAN single point with band energies, 2 runs (20 atoms, bands at 1 k-point): 12 s (24 k-points) and 14 s (36 k-points) on 4 vCPUs (Intel Xeon).", "HSE06 single point with band energies (20 atoms, 24 k-points, bands at 2 k-points): 58 s on 16 vCPUs (Intel Xeon).", "HSE06 single point, 3 runs (40 atoms, cell with vacuum): from 3.4 min (9 k-points) to 5.5 min (6 k-points) on 16 vCPUs, summing to 13 min.", "Together these used 11 vCPU-hours.", "These runs were for 3 cuts of its faces together."]}}